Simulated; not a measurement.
{"formula": "K3Sr2Cl7", "space_group": "I4/mmm", "property": "spin–orbit splittings at the band edges", "method": {"name": "r²SCAN with spin–orbit coupling", "program": "dft", "known_error": "In our tests on 11 semiconductors with no atom heavier than tellurium, r²SCAN's split-off energies were typically 5% under the measured ones (in Carrier and Wei, arXiv:cond-mat/0403409), while its gaps are usually too narrow, and its spin splittings have had only one test against measurement (Sakano et al., arXiv:1205.3005)."}, "notes": ["The bands, and so the gap, were made self-consistent with spin–orbit coupling, with no atom moved.", "The crystal has an inversion, which with time reversal keeps every level twofold, so no band's spins are split.", "Coordinates of k are in the reciprocal axes of the conventional cell.", "The remaining notes are on the crystal's structure and ground state.", "The gap of a halide in r²SCAN+rVV10 is typically 25 to 35% too narrow, by our tests."], "structure": {"cell": {"a": 5.578, "c": 26.781}, "sites": [["K", "2a", 0, 0, 0], ["K", "4e", 0, 0, 0.18], ["Sr", "4e", 0, 0, 0.3944], ["Cl", "2b", 0, 0, 0.5], ["Cl", "4e", 0, 0, 0.2909], ["Cl", "8g", 0, 0.5, 0.0999]], "relaxed_in": "r²SCAN+rVV10", "starting_structure": "a guess, made by putting other elements into a structure that a learned potential had relaxed, and scaling its cell"}, "values": {"r²SCAN_gap_without_the_coupling_eV": 5.12, "r²SCAN_gap_with_the_coupling_eV": 5.11, "valence_top_at": "zone-boundary point k = (0.5, 0.5, 0)", "conduction_bottom_at": "Γ", "valence_spin_splitting_meV": 0, "valence_spin_splitting_coefficient_α_eV_Å": 0, "conduction_spin_splitting_meV": 0, "conduction_spin_splitting_coefficient_α_eV_Å": 0}, "ground_state": {"method": "r²SCAN+rVV10", "program": "dft", "energy_above_hull_meV_per_atom": 136, "magnetic_order": "none"}, "notes_on_the_results": {"notes": ["Without the coupling, neither edge is a threefold level that lies clear of the other bands, so no split-off energy is given."]}, "run_times": {"this_property": ["r²SCAN single point, 2 runs (12 atoms): 6 s (25 k-points) and 12 s (100 k-points) on 4 vCPUs (Intel Xeon).", "r²SCAN single point with band energies, 2 runs (12 atoms, 25 k-points): 15 s (bands at 7 k-points) and 26 s (bands at 30 k-points) on 4 vCPUs (Intel Xeon).", "r²SCAN+SOC single point with band energies (12 atoms, 25 k-points, with a search for the band edges over many further k-points): 12 s on 16 vCPUs (Intel Xeon).", "Together these used 7.1 vCPU-minutes."]}}